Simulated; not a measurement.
{"fragment": "Ti(N(CH3)2)2Cl2", "formula": "TiC4H12N2Cl2", "covered_by": "CH3CH(CH2)CH3*, 5 in the cell, or 3.7 a nm²", "abbreviations": {"CH3CH(CH2)CH3": "isobutyl, C4H9"}, "face": "γ-TiAl(110)", "about": "Part of a network of reactions for the thermal atomic layer deposition of TiAl on itself. The slab was cut from the crystal at rev-vdW-DF2's lattice (a = 2.808, c = 4.064 Å), and is 8.4 Å thick, with its lowest 57% of atoms held and Al outermost. Its indices are those of the usual four-atom cell, whose a is √2 times that one. In rev-vdW-DF2 it had the lowest surface energy, by only 1 to 3%, of 8 endings of 5 low-index faces that aren't polar, each in its smallest cell, at chemical potentials midway between those of the film's equilibria with its two neighbouring solids. In rev-vdW-DF2's tests of this slab with Cl, CO and an adatom, a finer k-mesh than the energies' moved an energy of adsorption by up to 0.02 eV (1.3%), a wider cell (where the site was the same) by 0.02 eV (1.4%), and more held layers by 0.09 eV (6.0%), where the percentages are of those energies' mean size. The film is taken to be this form of the crystal, though it may grow in another, or be amorphous. The clean slab has no moment in rev-vdW-DF2, but r²SCAN+rVV10 has a magnetic state that is 5 meV an atom lower, which isn't used.", "method": "Plane-wave PAW DFT in our DFT code. rev-vdW-DF2 made the structures and vibrations, from starts that learned potentials proposed, and r²SCAN+rVV10, optB88-vdW and RPBE are single points on those structures. optB88-vdW is close kin to rev-vdW-DF2, so their agreement shows little. RPBE has no dispersion, so it binds large fragments too weakly, to the slab and to each other. A star marks what is adsorbed. Energies are electronic, with no zero-point energy unless they say so. PET-MAD ran with D3 dispersion. The slab is Al48Ti36, with its lowest 48 atoms held, in a cell of 1.37 nm² by 32.5 Å, with a dipole correction. Its k-mesh is 2×2 shifted for structures and 3×3 for energies, which are extrapolated from a Gaussian smearing of 0.2 eV. Each energy had a search for lower electronic states. rev-vdW-DF2's also tested for a magnet, and the other methods have spin only where it found one. In a bond or a structure the slab's atoms are marked (s) and the layer's (l), and z is from the slab's highest atom under the layer alone. Atoms count as bonded within 1.22 times the sum of their covalent radii plus 0.1 Å, and hollows of different stacking aren't told apart. Wavenumbers are with the slab held still, so by the reduced mass the stretch of a bond to one of its atoms is too low, by up to about half where that atom is much the lighter. The layer is held still too, so the stretch of a heavy atom's bond to one of its light atoms can be several times too low. The layer's copies are spectators, and whatever the equation names is added to them. Every structure has that same count, which stay whole on the slab but are arranged anew, and its energy is taken against the layer alone, as its own search arranged it, which needn't be the lowest way. What is added can squeeze the spectators into the rest of a small cell, which can cost more than on a wide face at this coverage. Only a metal atom that is added, bare or in a complex, may bond to spectators, and not if one of its ligands is their like. Any other bond to one counts as another species, and so as another step. Whether such a layer would form, or last at a process's temperature, isn't tested here.", "the_layer_alone_in_rev-vdW-DF2": {"copies_by_their_bonds": {"C to 1 Al": 4, "C to 1 Al; C to 1 Al and 2 Ti; H to 1 Ti (×2)": 1}, "it_rebuilds_the_face": "It moves atoms of the slab by up to about 1.4 Å."}, "known_errors": ["Against 9 binding energies of H, O and small molecules on Ru, Rh and Ir, derived from measurements, the mean absolute error was 0.33 eV (29% of the mean size) in rev-vdW-DF2, 0.49 (43%) in r²SCAN+rVV10, 0.33 (29%) in optB88-vdW and 0.29 (25%) in RPBE. In rev-vdW-DF2, all of them were too strong. RPBE's error is mostly that of NH₃ and two alkanes, which it binds too weakly or not at all. In rev-vdW-DF2, 7 differences between them of over 0.2 eV (0.61 on average) were 25% off, and 100% had the right sign. So rev-vdW-DF2 missed our pass mark (0.2 eV and 25%, with differences under 50% off and 85% right in sign). Trends between faces are barely tested. No measured case had a halogen, a precursor or a large ligand, or was on Mo or a compound.", "In all 26 whole reactions that were checked against tabulated enthalpies (of metal halides, carbonyls and RuO₄), all four methods put the way from the gaseous precursor to the film too far uphill, by a mean 1.6 to 1.9 eV a molecule (47% to 57% of the mean size). Their spread doesn't show this error, and how it's shared among the steps is unknown.", "That check is of clean faces. Among spectators only two values were checked, water's binding among O on Ru and CO's barrier to burning among O on Rh (with 0.44 of a layer, against the measured 0.5), and the mean absolute error was 0.18 eV (20% of the mean size) in rev-vdW-DF2, 0.33 (37%) in r²SCAN+rVV10, 0.18 (21%) in optB88-vdW and 0.27 (30%) in RPBE. These are too few for a pass.", "A lower arrangement may exist. A fragment that is no step's reactant has seldom had such a start.", "Of 161 random states and tops on covered faces, a search twice as long from another seed found one lower by over 0.1 eV for 29 (18%), by 1.12 eV at most, and only a higher one for 25. It found one for 1 of the 2 that had none.", "In 14 random cases with no spin in the narrower cells, VASP's r²SCAN+rVV10 gave the saddles' heights over their two ends within 0.008 eV of this program's on average (1.0% of their mean size), and 0.04 eV at worst."], "search": "The learned potential PET-MAD relaxed 112 starts, and then 192 changes to the lowest. The starts brought the free molecule down onto the layer or into a hole in it, or took its poses from the clean face, so a lower form may lie behind a barrier. Some were set aside, as one of the slab's atoms left its site (5 starts); a spectator broke up (2 starts); it broke up (1 start). Another learned potential relaxed the lowest again. DFT relaxed 5 of the proposed structures.", "reaction": "Ti(N(CH3)2)2Cl2(g) → Ti(N(CH3)2)2Cl2*", "its_energy_eV": {"covered": {"rev-vdW-DF2": -0.54, "r²SCAN+rVV10": -0.56, "optB88-vdW": -0.77, "RPBE": 0.25, "range": "1.02 eV, 192% of their mean size (0.23 eV without RPBE)", "signs": "differ, but only by RPBE's"}, "clean": {"rev-vdW-DF2": -2.32, "r²SCAN+rVV10": -2.51, "optB88-vdW": -2.41, "RPBE": -0.43}}, "rise_from_the_clean_face_eV": {"rev-vdW-DF2": 1.78, "r²SCAN+rVV10": 1.94, "optB88-vdW": 1.63, "RPBE": 0.68, "range": "1.26 eV, 84% of their mean size (0.31 eV without RPBE)", "signs": "agree"}, "entrance": {"about": "A rough estimate of what it costs to get through the layer. PET-MAD pressed the molecule through the layer onto the slab and lifted it off in several ways, and DFT relaxed only the highest point of the lowest one or two, with the height of its centre held and springs that keep its bonds from stretching far, which can raise it. A point whose layer then moved by over 0.8 Å is passed over, so the easiest way in may be lower. It lay 2.3 Å from the slab. That is no saddle, it includes any rearranging of the layer, and the factor has no entropy. In rev-vdW-DF2 it takes 0.8 eV/Å to hold it there, so it's on a steep slope, and the top lies elsewhere. The layer moved by up to 0.7 Å in that relaxation, so a point further in may lie higher.", "above_the_free_molecule_eV": {"rev-vdW-DF2": 1.66, "r²SCAN+rVV10": 1.45, "optB88-vdW": 1.43, "RPBE": 5.23, "range": "3.80 eV, 156% of their mean size (0.23 eV without RPBE)", "signs": "agree"}, "°C": [200, 300, 400], "log10_Boltzmann_factor": {"rev-vdW-DF2": [-17.7, -14.6, -12.4], "r²SCAN+rVV10": [-15.4, -12.7, -10.8], "optB88-vdW": [-15.2, -12.6, -10.7], "RPBE": [-55.7, -46.0, -39.1], "range": [40.5, 33.4, 28.4], "range_without_RPBE": [2.5, 2.0, 1.7]}}, "in_rev-vdW-DF2": {"bonded": "it lies clear of the slab", "bonded_on_the_clean_face": "Ti to 4 Al and 1 Ti; N to 1 Al (×2); Cl to 1 Al (×2)", "bonds_to_the_slab_Å": "none, and the nearest contact is 5.15 Å", "own_bonds_Å": {"Ti1–N6": 1.87, "C2–N6": 1.46, "N6–C7": 1.45, "Ti1–N15": 1.88, "C11–N15": 1.46, "N15–C16": 1.45, "Ti1–Cl20": 2.27, "Ti1–Cl21": 2.24}, "bader_charge_e": 0.0, "bader_charges_e": {"Ti1": 1.93, "C2": 0.33, "N6": -1.1, "C7": 0.34, "C11": 0.32, "N15": -1.1, "C16": 0.35, "Cl20": -0.62, "Cl21": -0.6}, "work_function_eV": {"the_layer_alone": 4.2, "with_it": 4.13}, "wavenumbers_cm-1": "11 28 34 35 37 48 54 88 95 105 111 115 124 157 186 200 205 232 243 296 302 314 333 393 454 580 597 937 944 1038 1042 1052 1054 1100 1104 1138 1146 1241 1246 1386 1391 1408 1410 1415 1416 1427 1434 1435 1438 1454 1458 2876 2880 2885 2890 2917 2928 2931 2938 2975 2995 3024 3035", "to_the_nearest_spectators_Å": ["H17–H(l) 2.58", "H12–H(l) 2.60", "Cl20–H(l) 2.89"], "structure_Å": "Ti1 0.00 0.00 6.67; C2 1.63 2.31 6.40; H3 1.39 2.01 5.37; H4 1.21 3.32 6.56; H5 2.73 2.37 6.49; N6 1.08 1.36 7.36; C7 1.43 1.65 8.74; H8 0.99 0.91 9.41; H9 2.53 1.65 8.87; H10 1.06 2.65 9.03; C11 0.53 -2.42 5.35; H12 0.75 -2.59 4.28; H13 0.88 -3.31 5.92; H14 -0.57 -2.37 5.47; N15 1.17 -1.21 5.84; C16 2.61 -1.22 5.68; H17 3.05 -0.28 6.04; H18 2.89 -1.35 4.61; H19 3.06 -2.06 6.24; Cl20 -1.43 0.85 5.14; Cl21 -1.05 -1.08 8.33; H(l) 4.68 1.22 4.72; H(l) 0.20 -3.92 2.11; H(l) 0.26 2.09 3.17"}, "notes": ["Ti(N(CH3)2)2Cl2* is bound differently on the clean face (Ti to 4 Al and 1 Ti; N to 1 Al (×2); Cl to 1 Al (×2)), so the two faces' values are of unlike states."], "notes_on_the_results": {"doubts": ["Ti(N(CH3)2)2Cl2*, with the layer, moves an atom of the slab by about 1.4 Å, so it doesn't simply lie on the face as that was cut."]}, "run_times": ["a search for a fragment's layers with the learned potential PET-MAD (214 atoms): 9,742 s on 16 vCPUs (AMD EPYC).", "anneals by molecular dynamics, and relaxations with a learned potential, and not DFT (149 atoms): 112 s on one shared H100.", "relaxations with a learned potential, and not DFT, 2 runs (149 to 170 atoms): 2 to 3 s each on one shared H100.", "rev-vdW-DF2 relaxation of a slab in our DFT code, 9 runs (149 to 170 atoms): 133 to 1,302 s each on 16 vCPUs (AMD EPYC, Intel Xeon).", "rev-vdW-DF2 single point on a slab in our DFT code, with a search for lower electronic states, 7 runs (149 to 170 atoms): 36 to 516 s each on 16 vCPUs (AMD EPYC, Intel Xeon).", "a search for a fragment's poses with the learned potential PET-MAD (105 atoms): 1,780 s on 16 vCPUs (AMD EPYC).", "a search for a fragment's poses among spectators with the learned potential PET-MAD (170 atoms): 4,818 s on 16 vCPUs (AMD EPYC).", "r²SCAN+rVV10 single point on a slab in our DFT code, with a search for lower electronic states, 4 runs (149 to 170 atoms): 266 to 729 s each on 16 vCPUs (AMD EPYC, Intel Xeon).", "optB88-vdW single point on a slab in our DFT code, with a search for lower electronic states, 3 runs (149 to 170 atoms): 78 to 267 s each on 16 vCPUs (AMD EPYC, Intel Xeon).", "RPBE single point on a slab in our DFT code, with a search for lower electronic states, 3 runs (149 to 170 atoms): 63 to 217 s each on 16 vCPUs (AMD EPYC, Intel Xeon).", "rev-vdW-DF2 force constants of an adsorbate by finite differences in our DFT code, 4 runs (170 atoms): 765 to 4,210 s each on 16 vCPUs (AMD EPYC, Intel Xeon).", "rev-vdW-DF2 relaxation with a molecule's height held in our DFT code, with the learned potential PET-MAD choosing the steps (170 atoms): 317 s on 16 vCPUs (Intel Xeon).", "optB88-vdW single point on a slab in our DFT code, with a search for lower electronic states (170 atoms): 566 s on 32 vCPUs (Intel Xeon).", "RPBE single point on a slab in our DFT code, with a search for lower electronic states (170 atoms): 841 s on 32 vCPUs (Intel Xeon)."]}